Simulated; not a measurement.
{"material": "amorphous Lu₀.₆Zr₀.₄O₁.₀₃N₀.₄₄ on GaN", "family": "amorphous insulators on GaN and silicon carbide", "design": {"channel": "GaN", "host": "Lu", "guest": "Zr", "share": 0.4, "nitrogen": 0.3}, "what": "one periodic stack of amorphous Lu₀.₆Zr₀.₄O₁.₀₃N₀.₄₄ and GaN(0001), with two interfaces", "formula": "Ga120Lu27Zr18H18N143O51", "method": "Quenched from the melt with the learned potential PET-MAD, and partly relaxed in r²SCAN with the channel's inner planes held. The barriers use this stack's line-up, HSE06 edges for the channel, and dielectric-dependent PBE0 edges for the vibrating glass. The channel is two mirrored halves, whose backs are capped with hydrogen and face each other across a gap.", "check_against_measurements": {"summary": "Barriers for holes were compared with 18 photoemission values from three groups, mostly of simple oxides on GaN. A change of insulator within one group's values was 0.63 eV off, against 1.03 eV for predicting no change, but among the metal oxides alone it was hardly better than predicting no change. Barriers for electrons failed the same check (1.6 eV off, no better than no change), and oxynitrides, the interface's own dipole and the other properties are unchecked.", "properties": {"barrier for holes": {"bar": "missed, with an error in a change of 0.63 eV, where 0.5 was allowed and predicting no change gives 1.03", "least_change_taken_as_resolved": "0.65 eV"}}, "failed": {"barrier for electrons": "an error in a change of 1.63 eV, against a bar of 0.50 and 1.60 for predicting no change"}}, "known_limit": "Against 12 measured cases on GaN and SiC, ten of this method's conduction edges were within about 0.8 eV, as often high as low. MgO's was about 3 eV too low, and that of an oxide of Al and Ti 1.5 eV too high. So a change in the barrier for electrons between insulators was no better than predicting none.", "caveats": ["By our own rule, a cell is partly crystallised if its cations' strongest Bragg peak is over half a perfect crystal's. Glassy ones have 0.15 to 0.4 of it, and some lie between.", "The hybrid's gaps of these glasses can miss those of real films by about 2 eV either way. Silica's is 9.9 eV against a measured 8.9 (Afanas'ev and Stesmans, 2000), and MgO's barriers on GaN are 2.3 eV for holes and 0.1 for electrons, against a measured 1.2 and 2.8 (Supardan and colleagues, 2019)."], "quench_ps": 13.8, "partly_crystallised": false, "strongest_bragg_peak_of_the_cations": 0.206, "barriers_ev": {"electrons": 0.721, "holes": 0.007}, "r2scan_gap_at_one_k_point_ev": 1.75, "largest_force_left_ev_angstrom": 0.402, "structure_from_learned_potential": {"lattice_angstrom": [[9.567, 5.524, 0.0], [-9.567, 5.524, 0.0], [0.0, 0.0, 46.316]], "sites_fractional": [["Ga", 0.0004, 0.5062, 0.5977], ["Ga", 0.1522, 0.8171, 0.6071], ["Ga", 0.0064, 0.9911, 0.6077], ["Ga", 0.1632, 0.3431, 0.6061], ["Ga", 0.3392, 0.6717, 0.6045], ["Ga", 0.336, 0.1729, 0.6126], ["Ga", 0.5014, 0.5058, 0.6047], ["Ga", 0.6681, 0.8348, 0.61], ["Ga", 0.5034, 0.002, 0.6074], ["Ga", 0.6748, 0.3314, 0.6013], ["Ga", 0.8263, 0.6644, 0.6039], ["Ga", 0.8375, 0.1616, 0.6034], ["N", 0.1727, 0.6671, 0.5898], ["N", 0.3275, 0.997, 0.5969], ["N", 0.1684, 0.1719, 0.5952], ["N", 0.3348, 0.5029, 0.5914], ["N", 0.5058, 0.8381, 0.5925], ["N", 0.5027, 0.3343, 0.5937], ["N", 0.6635, 0.6711, 0.5913], ["N", 0.838, 0.9931, 0.5926], ["N", 0.6682, 0.161, 0.5905], ["N", 0.8339, 0.5035, 0.5892], ["N", 0.9971, 0.8263, 0.5904], ["N", 0.9973, 0.3357, 0.5905], ["Ga", 0.1693, 0.6688, 0.5481], ["Ga", 0.3325, 0.0001, 0.5518], ["Ga", 0.167, 0.1669, 0.5515], ["Ga", 0.3335, 0.5005, 0.5494], ["Ga", 0.5024, 0.8348, 0.5503], ["Ga", 0.4986, 0.3328, 0.5504], ["Ga", 0.666, 0.6682, 0.5496], ["Ga", 0.8336, 0.9968, 0.5504], ["Ga", 0.6665, 0.1646, 0.5488], ["Ga", 0.8325, 0.5012, 0.5475], ["Ga", 0.9999, 0.833, 0.5492], ["Ga", 1.0, 0.3322, 0.5483], ["N", 0.0, 0.5, 0.5359], ["N", 0.1667, 0.8333, 0.5359], ["N", 0.0, 0.0, 0.5359], ["N", 0.1667, 0.3333, 0.5359], ["N", 0.3333, 0.6667, 0.5359], ["N", 0.3333, 0.1667, 0.5359], ["N", 0.5, 0.5, 0.5359], ["N", 0.6667, 0.8333, 0.5359], ["N", 0.5, 0.0, 0.5359], ["N", 0.6667, 0.3333, 0.5359], ["N", 0.8333, 0.6667, 0.5359], ["N", 0.8333, 0.1667, 0.5359], ["Ga", 0.0, 0.5, 0.4936], ["Ga", 0.1667, 0.8333, 0.4936], ["Ga", 0.0, 0.0, 0.4936], ["Ga", 0.1667, 0.3333, 0.4936], ["Ga", 0.3333, 0.6667, 0.4936], ["Ga", 0.3333, 0.1667, 0.4936], ["Ga", 0.5, 0.5, 0.4936], ["Ga", 0.6667, 0.8333, 0.4936], ["Ga", 0.5, 0.0, 0.4936], ["Ga", 0.6667, 0.3333, 0.4936], ["Ga", 0.8333, 0.6667, 0.4936], ["Ga", 0.8333, 0.1667, 0.4936], ["N", 0.1667, 0.6667, 0.4798], ["N", 0.3333, 1.0, 0.4798], ["N", 0.1667, 0.1667, 0.4798], ["N", 0.3333, 0.5, 0.4798], ["N", 0.5, 0.8333, 0.4798], ["N", 0.5, 0.3333, 0.4798], ["N", 0.6667, 0.6667, 0.4798], ["N", 0.8333, 1.0, 0.4798], ["N", 0.6667, 0.1667, 0.4798], ["N", 0.8333, 0.5, 0.4798], ["N", 0.0, 0.8333, 0.4798], ["N", 1.0, 0.3333, 0.4798], ["Ga", 0.1667, 0.6667, 0.4376], ["Ga", 0.3333, 1.0, 0.4376], ["Ga", 0.1667, 0.1667, 0.4376], ["Ga", 0.3333, 0.5, 0.4376], ["Ga", 0.5, 0.8333, 0.4376], ["Ga", 0.5, 0.3333, 0.4376], ["Ga", 0.6667, 0.6667, 0.4376], ["Ga", 0.8333, 1.0, 0.4376], ["Ga", 0.6667, 0.1667, 0.4376], ["Ga", 0.8333, 0.5, 0.4376], ["Ga", 0.0, 0.8333, 0.4376], ["Ga", 1.0, 0.3333, 0.4376], ["N", 0.0, 0.5, 0.4237], ["N", 0.1667, 0.8333, 0.4237], ["N", 0.0, 0.0, 0.4237], ["N", 0.1667, 0.3333, 0.4237], ["N", 0.3333, 0.6667, 0.4237], ["N", 0.3333, 0.1667, 0.4237], ["N", 0.5, 0.5, 0.4237], ["N", 0.6667, 0.8333, 0.4237], ["N", 0.5, 0.0, 0.4237], ["N", 0.6667, 0.3333, 0.4237], ["N", 0.8333, 0.6667, 0.4237], ["N", 0.8333, 0.1667, 0.4237], ["Ga", 0.0, 0.5, 0.3815], ["Ga", 0.1667, 0.8333, 0.3815], ["Ga", 0.0, 0.0, 0.3815], ["Ga", 0.1667, 0.3333, 0.3815], ["Ga", 0.3333, 0.6667, 0.3815], ["Ga", 0.3333, 0.1667, 0.3815], ["Ga", 0.5, 0.5, 0.3815], ["Ga", 0.6667, 0.8333, 0.3815], ["Ga", 0.5, 0.0, 0.3815], ["Ga", 0.6667, 0.3333, 0.3815], ["Ga", 0.8333, 0.6667, 0.3815], ["Ga", 0.8333, 0.1667, 0.3815], ["N", 0.1667, 0.6667, 0.3677], ["N", 0.3333, 1.0, 0.3677], ["N", 0.1667, 0.1667, 0.3677], ["N", 0.3333, 0.5, 0.3677], ["N", 0.5, 0.8333, 0.3677], ["N", 0.5, 0.3333, 0.3677], ["N", 0.6667, 0.6667, 0.3677], ["N", 0.8333, 1.0, 0.3677], ["N", 0.6667, 0.1667, 0.3677], ["N", 0.8333, 0.5, 0.3677], ["N", 0.0, 0.8333, 0.3677], ["N", 1.0, 0.3333, 0.3677], ["H", 0.3333, 1.0, 0.3456], ["H", 0.1667, 0.1667, 0.3456], ["H", 0.3333, 0.5, 0.3456], ["H", 0.5, 0.8333, 0.3456], ["H", 0.6667, 0.6667, 0.3456], ["H", 0.6667, 0.1667, 0.3456], ["H", 0.8333, 0.5, 0.3456], ["H", 0.0, 0.8333, 0.3456], ["H", 1.0, 0.3333, 0.3456], ["Ga", 0.9943, 0.4976, 0.0061], ["Ga", 0.1576, 0.8336, 0.9973], ["Ga", 0.9973, 0.0044, 0.9998], ["Ga", 0.1753, 0.3387, 0.9992], ["Ga", 0.3324, 0.6724, 0.9991], ["Ga", 0.3303, 0.1658, 0.0066], ["Ga", 0.5008, 0.5046, 0.9957], ["Ga", 0.6652, 0.8512, 0.9992], ["Ga", 0.4999, 0.0108, 0.0014], ["Ga", 0.6428, 0.2995, 0.9976], ["Ga", 0.8261, 0.6668, 0.9987], ["Ga", 0.8362, 0.1716, 0.0039], ["N", 0.1617, 0.668, 0.0127], ["N", 0.3242, 0.9955, 0.015], ["N", 0.1648, 0.1681, 0.0151], ["N", 0.3387, 0.5082, 0.0131], ["N", 0.4946, 0.8398, 0.0139], ["N", 0.4988, 0.337, 0.0126], ["N", 0.6631, 0.675, 0.0116], ["N", 0.8327, 0.0032, 0.0151], ["N", 0.6702, 0.1652, 0.0179], ["N", 0.8188, 0.4888, 0.0097], ["N", 0.9926, 0.8314, 0.0136], ["N", 0.008, 0.3385, 0.0147], ["Ga", 0.1683, 0.6689, 0.0561], ["Ga", 0.3321, 0.9979, 0.057], ["Ga", 0.165, 0.1665, 0.0571], ["Ga", 0.3349, 0.5014, 0.0552], ["Ga", 0.4999, 0.8342, 0.056], ["Ga", 0.5015, 0.3359, 0.0561], ["Ga", 0.6656, 0.6682, 0.0548], ["Ga", 0.8328, 0.9992, 0.0567], ["Ga", 0.6669, 0.1666, 0.0581], ["Ga", 0.8296, 0.4985, 0.0557], ["Ga", 0.9996, 0.8334, 0.0555], ["Ga", 0.0016, 0.3329, 0.0571], ["N", 0.0, 0.5, 0.0699], ["N", 0.1667, 0.8333, 0.0699], ["N", 0.0, 0.0, 0.0699], ["N", 0.1667, 0.3333, 0.0699], ["N", 0.3333, 0.6667, 0.0699], ["N", 0.3333, 0.1667, 0.0699], ["N", 0.5, 0.5, 0.0699], ["N", 0.6667, 0.8333, 0.0699], ["N", 0.5, 0.0, 0.0699], ["N", 0.6667, 0.3333, 0.0699], ["N", 0.8333, 0.6667, 0.0699], ["N", 0.8333, 0.1667, 0.0699], ["Ga", 0.0, 0.5, 0.1121], ["Ga", 0.1667, 0.8333, 0.1121], ["Ga", 0.0, 0.0, 0.1121], ["Ga", 0.1667, 0.3333, 0.1121], ["Ga", 0.3333, 0.6667, 0.1121], ["Ga", 0.3333, 0.1667, 0.1121], ["Ga", 0.5, 0.5, 0.1121], ["Ga", 0.6667, 0.8333, 0.1121], ["Ga", 0.5, 0.0, 0.1121], ["Ga", 0.6667, 0.3333, 0.1121], ["Ga", 0.8333, 0.6667, 0.1121], ["Ga", 0.8333, 0.1667, 0.1121], ["N", 0.1667, 0.6667, 0.126], ["N", 0.3333, 1.0, 0.126], ["N", 0.1667, 0.1667, 0.126], ["N", 0.3333, 0.5, 0.126], ["N", 0.5, 0.8333, 0.126], ["N", 0.5, 0.3333, 0.126], ["N", 0.6667, 0.6667, 0.126], ["N", 0.8333, 1.0, 0.126], ["N", 0.6667, 0.1667, 0.126], ["N", 0.8333, 0.5, 0.126], ["N", 0.0, 0.8333, 0.126], ["N", 1.0, 0.3333, 0.126], ["Ga", 0.1667, 0.6667, 0.1682], ["Ga", 0.3333, 1.0, 0.1682], ["Ga", 0.1667, 0.1667, 0.1682], ["Ga", 0.3333, 0.5, 0.1682], ["Ga", 0.5, 0.8333, 0.1682], ["Ga", 0.5, 0.3333, 0.1682], ["Ga", 0.6667, 0.6667, 0.1682], ["Ga", 0.8333, 1.0, 0.1682], ["Ga", 0.6667, 0.1667, 0.1682], ["Ga", 0.8333, 0.5, 0.1682], ["Ga", 0.0, 0.8333, 0.1682], ["Ga", 1.0, 0.3333, 0.1682], ["N", 0.0, 0.5, 0.182], ["N", 0.1667, 0.8333, 0.182], ["N", 0.0, 0.0, 0.182], ["N", 0.1667, 0.3333, 0.182], ["N", 0.3333, 0.6667, 0.182], ["N", 0.3333, 0.1667, 0.182], ["N", 0.5, 0.5, 0.182], ["N", 0.6667, 0.8333, 0.182], ["N", 0.5, 0.0, 0.182], ["N", 0.6667, 0.3333, 0.182], ["N", 0.8333, 0.6667, 0.182], ["N", 0.8333, 0.1667, 0.182], ["Ga", 0.0, 0.5, 0.2243], ["Ga", 0.1667, 0.8333, 0.2243], ["Ga", 0.0, 0.0, 0.2243], ["Ga", 0.1667, 0.3333, 0.2243], ["Ga", 0.3333, 0.6667, 0.2243], ["Ga", 0.3333, 0.1667, 0.2243], ["Ga", 0.5, 0.5, 0.2243], ["Ga", 0.6667, 0.8333, 0.2243], ["Ga", 0.5, 0.0, 0.2243], ["Ga", 0.6667, 0.3333, 0.2243], ["Ga", 0.8333, 0.6667, 0.2243], ["Ga", 0.8333, 0.1667, 0.2243], ["N", 0.1667, 0.6667, 0.2381], ["N", 0.3333, 1.0, 0.2381], ["N", 0.1667, 0.1667, 0.2381], ["N", 0.3333, 0.5, 0.2381], ["N", 0.5, 0.8333, 0.2381], ["N", 0.5, 0.3333, 0.2381], ["N", 0.6667, 0.6667, 0.2381], ["N", 0.8333, 1.0, 0.2381], ["N", 0.6667, 0.1667, 0.2381], ["N", 0.8333, 0.5, 0.2381], ["N", 0.0, 0.8333, 0.2381], ["N", 1.0, 0.3333, 0.2381], ["H", 0.3333, 1.0, 0.2601], ["H", 0.1667, 0.1667, 0.2601], ["H", 0.3333, 0.5, 0.2601], ["H", 0.5, 0.8333, 0.2601], ["H", 0.6667, 0.6667, 0.2601], ["H", 0.6667, 0.1667, 0.2601], ["H", 0.8333, 0.5, 0.2601], ["H", 0.0, 0.8333, 0.2601], ["H", 1.0, 0.3333, 0.2601], ["O", 0.3335, 0.7129, 0.6437], ["N", 0.6598, 0.834, 0.6523], ["Zr", 0.9128, 0.6485, 0.7832], ["Lu", 0.9966, 0.2527, 0.7164], ["O", 0.4895, 0.272, 0.7507], ["Lu", 0.2802, 0.247, 0.7568], ["N", 0.9666, 0.8938, 0.8952], ["N", 0.1531, 0.8504, 0.957], ["Lu", 0.0903, 0.2808, 0.8546], ["O", 0.8802, 0.3345, 0.7419], ["O", 0.0307, 0.421, 0.9266], ["N", 0.7167, 0.2978, 0.8563], ["Lu", 0.0008, 0.2066, 0.937], ["O", 0.8358, 0.2, 0.965], ["Lu", 0.5926, 0.3893, 0.662], ["O", 0.8133, 0.2153, 0.7949], ["Lu", 0.7563, 0.509, 0.8498], ["O", 0.3808, 0.101, 0.8594], ["Lu", 0.3439, 0.0202, 0.939], ["O", 0.4913, 0.5144, 0.6458], ["Lu", 0.7386, 0.198, 0.6677], ["O", 0.1842, 0.3913, 0.7449], ["N", 0.5964, 0.4673, 0.8846], ["O", 0.7947, 0.0839, 0.7004], ["O", 0.729, 0.5606, 0.8068], ["N", 0.5242, 0.5173, 0.954], ["O", 0.386, 0.3045, 0.7998], ["Lu", 0.426, 0.8503, 0.7961], ["N", 0.2035, 0.3338, 0.96], ["O", 0.8287, 0.6753, 0.9581], ["N", 0.8138, 0.1309, 0.9059], ["N", 0.4403, 0.4874, 0.7041], ["Zr", 0.4603, 0.1251, 0.7176], ["O", 0.7686, 0.6208, 0.6424], ["Zr", 0.6977, 0.1335, 0.8325], ["Lu", 0.5924, 0.4804, 0.7336], ["Lu", 0.1845, 0.0837, 0.8836], ["O", 0.5472, 0.0214, 0.6474], ["O", 0.1444, 0.2415, 0.8995], ["O", 0.9472, 0.8901, 0.7027], ["Lu", 0.2936, 0.3685, 0.6691], ["O", 0.6392, 0.8986, 0.9598], ["Zr", 0.3823, 0.914, 0.8687], ["N", 0.3564, 0.9359, 0.6946], ["O", 0.0386, 0.4404, 0.8588], ["O", 0.5797, 0.0728, 0.7432], ["Lu", 0.9841, 0.0681, 0.8032], ["Lu", 0.5006, 0.5906, 0.8737], ["O", 0.3583, 0.1973, 0.9173], ["Lu", 0.7752, 0.9564, 0.8798], ["Zr", 0.8519, 0.4656, 0.7121], ["Zr", 0.1362, 0.6176, 0.8331], ["O", 0.6412, 0.7649, 0.9026], ["N", 0.8742, 0.8291, 0.7819], ["Lu", 0.8766, 0.3552, 0.8942], ["Lu", 0.7042, 0.5098, 0.9272], ["O", 0.0647, 0.7784, 0.7526], ["N", 0.9844, 0.0196, 0.96], ["Lu", 0.3124, 0.0967, 0.8156], ["Zr", 0.9305, 0.7326, 0.6701], ["O", 0.5646, 0.7906, 0.7094], ["Lu", 0.6741, 0.2561, 0.7697], ["Zr", 0.2123, 0.7825, 0.7221], ["O", 0.5549, 0.6454, 0.8296], ["Zr", 0.5242, 0.6973, 0.939], ["Zr", 0.6693, 0.0951, 0.9387], ["Lu", 0.0182, 0.3759, 0.7791], ["N", 0.3591, 0.2171, 0.6541], ["O", 0.2743, 0.6531, 0.6994], ["O", 0.104, 0.1883, 0.6867], ["Zr", 0.3306, 0.3698, 0.9283], ["N", 0.7365, 0.5885, 0.6964], ["O", 0.1313, 0.0909, 0.84], ["O", 0.5097, 0.5684, 0.7661], ["N", 0.5685, 0.9424, 0.8537], ["Zr", 0.0348, 0.7556, 0.8827], ["O", 0.4917, 0.0138, 0.9095], ["Lu", 0.5423, 0.2461, 0.8876], ["O", 0.1554, 0.0627, 0.7814], ["O", 0.944, 0.3783, 0.6859], ["Zr", 0.6633, 0.7096, 0.7935], ["O", 0.7205, 0.338, 0.6396], ["O", 0.8717, 0.1585, 0.642], ["O", 0.3275, 0.7622, 0.7546], ["O", 0.8723, 0.0926, 0.8419], ["O", 0.1689, 0.4187, 0.6429], ["O", 0.6951, 0.3092, 0.9228], ["O", 0.3473, 0.6958, 0.9591], ["O", 0.3057, 0.6304, 0.8116], ["Zr", 0.4636, 0.8464, 0.6726], ["O", 0.2753, 0.856, 0.8277], ["Lu", 0.6992, 0.9683, 0.7391], ["Lu", 0.1222, 0.5684, 0.6648], ["N", 0.0269, 0.654, 0.698], ["O", 0.2133, 0.7074, 0.8789], ["O", 0.2217, 0.9205, 0.8982], ["O", 0.3156, 0.4181, 0.8536], ["N", 0.0135, 0.5501, 0.798], ["Lu", 0.2074, 0.6084, 0.9224], ["Lu", 0.8776, 0.0026, 0.6672], ["Lu", 0.1866, 0.0495, 0.6788], ["O", 0.6198, 0.8644, 0.7814], ["O", 0.7832, 0.4986, 0.7535], ["O", 0.9406, 0.083, 0.7511], ["N", 0.6401, 0.2967, 0.6996], ["N", 0.1303, 0.3087, 0.8069], ["N", 0.366, 0.5627, 0.911], ["Lu", 0.3718, 0.6014, 0.7336], ["O", 0.0559, 0.6903, 0.6391], ["N", 0.5302, 0.1349, 0.9684], ["Zr", 0.9814, 0.8621, 0.941], ["O", 0.9782, 0.6862, 0.843], ["Zr", 0.0272, 0.9397, 0.7444], ["Zr", 0.3394, 0.4529, 0.8123], ["Zr", 0.608, 0.6581, 0.6783], ["N", 0.2357, 0.0676, 0.7263], ["N", 0.0162, 0.9349, 0.6469], ["O", 0.5263, 0.0966, 0.8031], ["O", 0.8899, 0.5719, 0.8985]]}, "structure_after_r2scan": {"lattice_angstrom": [[9.567, 5.524, 0.0], [-9.567, 5.524, 0.0], [0.0, 0.0, 46.316]], "sites_fractional": [["Ga", 0.0007, 0.5139, 0.6022], ["Ga", 0.1525, 0.8137, 0.6062], ["Ga", 0.0072, 0.9878, 0.6081], ["Ga", 0.1623, 0.3419, 0.6067], ["Ga", 0.3387, 0.6704, 0.6045], ["Ga", 0.3365, 0.1712, 0.6125], ["Ga", 0.501, 0.5034, 0.6055], ["Ga", 0.6674, 0.8321, 0.6106], ["Ga", 0.5045, 1.0, 0.6076], ["Ga", 0.6761, 0.3299, 0.6015], ["Ga", 0.8242, 0.6604, 0.604], ["Ga", 0.8405, 0.1614, 0.6038], ["N", 0.1749, 0.6667, 0.5892], ["N", 0.3282, 0.9953, 0.5969], ["N", 0.168, 0.1702, 0.5953], ["N", 0.3347, 0.5011, 0.5918], ["N", 0.5062, 0.8364, 0.5926], ["N", 0.5034, 0.3328, 0.5936], ["N", 0.6624, 0.6688, 0.5915], ["N", 0.8386, 0.9912, 0.5928], ["N", 0.6693, 0.159, 0.5907], ["N", 0.8329, 0.5017, 0.589], ["N", 0.9964, 0.8228, 0.5904], ["N", 0.9977, 0.3402, 0.5917], ["Ga", 0.1685, 0.6676, 0.5482], ["Ga", 0.3325, 0.9997, 0.5518], ["Ga", 0.1669, 0.1669, 0.5517], ["Ga", 0.3335, 0.5003, 0.5498], ["Ga", 0.5022, 0.8344, 0.5505], ["Ga", 0.499, 0.3329, 0.5506], ["Ga", 0.6658, 0.668, 0.5499], ["Ga", 0.8335, 0.9965, 0.5507], ["Ga", 0.6667, 0.1644, 0.5491], ["Ga", 0.8335, 0.501, 0.548], ["Ga", 0.9996, 0.8325, 0.5492], ["Ga", 0.0, 0.3341, 0.5495], ["N", 0.0, 0.5, 0.5359], ["N", 0.1667, 0.8333, 0.5359], ["N", 0.0, 0.0, 0.5359], ["N", 0.1667, 0.3333, 0.5359], ["N", 0.3333, 0.6667, 0.5359], ["N", 0.3333, 0.1667, 0.5359], ["N", 0.5, 0.5, 0.5359], ["N", 0.6667, 0.8333, 0.5359], ["N", 0.5, 0.0, 0.5359], ["N", 0.6667, 0.3333, 0.5359], ["N", 0.8333, 0.6667, 0.5359], ["N", 0.8333, 0.1667, 0.5359], ["Ga", 0.0, 0.5, 0.4936], ["Ga", 0.1667, 0.8333, 0.4936], ["Ga", 0.0, 0.0, 0.4936], ["Ga", 0.1667, 0.3333, 0.4936], ["Ga", 0.3333, 0.6667, 0.4936], ["Ga", 0.3333, 0.1667, 0.4936], ["Ga", 0.5, 0.5, 0.4936], ["Ga", 0.6667, 0.8333, 0.4936], ["Ga", 0.5, 0.0, 0.4936], ["Ga", 0.6667, 0.3333, 0.4936], ["Ga", 0.8333, 0.6667, 0.4936], ["Ga", 0.8333, 0.1667, 0.4936], ["N", 0.1667, 0.6667, 0.4798], ["N", 0.3333, 1.0, 0.4798], ["N", 0.1667, 0.1667, 0.4798], ["N", 0.3333, 0.5, 0.4798], ["N", 0.5, 0.8333, 0.4798], ["N", 0.5, 0.3333, 0.4798], ["N", 0.6667, 0.6667, 0.4798], ["N", 0.8333, 1.0, 0.4798], ["N", 0.6667, 0.1667, 0.4798], ["N", 0.8333, 0.5, 0.4798], ["N", 0.0, 0.8333, 0.4798], ["N", 1.0, 0.3333, 0.4798], ["Ga", 0.1667, 0.6667, 0.4376], ["Ga", 0.3333, 1.0, 0.4376], ["Ga", 0.1667, 0.1667, 0.4376], ["Ga", 0.3333, 0.5, 0.4376], ["Ga", 0.5, 0.8333, 0.4376], ["Ga", 0.5, 0.3333, 0.4376], ["Ga", 0.6667, 0.6667, 0.4376], ["Ga", 0.8333, 1.0, 0.4376], ["Ga", 0.6667, 0.1667, 0.4376], ["Ga", 0.8333, 0.5, 0.4376], ["Ga", 0.0, 0.8333, 0.4376], ["Ga", 1.0, 0.3333, 0.4376], ["N", 0.0, 0.5, 0.4237], ["N", 0.1667, 0.8333, 0.4237], ["N", 0.0, 0.0, 0.4237], ["N", 0.1667, 0.3333, 0.4237], ["N", 0.3333, 0.6667, 0.4237], ["N", 0.3333, 0.1667, 0.4237], ["N", 0.5, 0.5, 0.4237], ["N", 0.6667, 0.8333, 0.4237], ["N", 0.5, 0.0, 0.4237], ["N", 0.6667, 0.3333, 0.4237], ["N", 0.8333, 0.6667, 0.4237], ["N", 0.8333, 0.1667, 0.4237], ["Ga", 0.0, 0.5, 0.3815], ["Ga", 0.1667, 0.8333, 0.3815], ["Ga", 0.0, 0.0, 0.3815], ["Ga", 0.1667, 0.3333, 0.3815], ["Ga", 0.3333, 0.6667, 0.3815], ["Ga", 0.3333, 0.1667, 0.3815], ["Ga", 0.5, 0.5, 0.3815], ["Ga", 0.6667, 0.8333, 0.3815], ["Ga", 0.5, 0.0, 0.3815], ["Ga", 0.6667, 0.3333, 0.3815], ["Ga", 0.8333, 0.6667, 0.3815], ["Ga", 0.8333, 0.1667, 0.3815], ["N", 0.1667, 0.6667, 0.3677], ["N", 0.3333, 1.0, 0.3677], ["N", 0.1667, 0.1667, 0.3677], ["N", 0.3333, 0.5, 0.3677], ["N", 0.5, 0.8333, 0.3677], ["N", 0.5, 0.3333, 0.3677], ["N", 0.6667, 0.6667, 0.3677], ["N", 0.8333, 1.0, 0.3677], ["N", 0.6667, 0.1667, 0.3677], ["N", 0.8333, 0.5, 0.3677], ["N", 0.0, 0.8333, 0.3677], ["N", 1.0, 0.3333, 0.3677], ["H", 0.3333, 1.0, 0.3456], ["H", 0.1667, 0.1667, 0.3456], ["H", 0.3333, 0.5, 0.3456], ["H", 0.5, 0.8333, 0.3456], ["H", 0.6667, 0.6667, 0.3456], ["H", 0.6667, 0.1667, 0.3456], ["H", 0.8333, 0.5, 0.3456], ["H", 0.0, 0.8333, 0.3456], ["H", 1.0, 0.3333, 0.3456], ["Ga", 0.9933, 0.4963, 0.0056], ["Ga", 0.1569, 0.8288, 0.9977], ["Ga", 0.9985, 0.002, 0.9974], ["Ga", 0.1746, 0.3372, 0.9985], ["Ga", 0.331, 0.6707, 0.9997], ["Ga", 0.3305, 0.1643, 0.0054], ["Ga", 0.5, 0.5046, 0.9952], ["Ga", 0.6642, 0.8504, 0.9982], ["Ga", 0.4987, 0.0095, 0.0009], ["Ga", 0.6403, 0.2976, 0.9971], ["Ga", 0.827, 0.6678, 0.9976], ["Ga", 0.8343, 0.1696, 0.0031], ["N", 0.1609, 0.6645, 0.0137], ["N", 0.3237, 0.9941, 0.0151], ["N", 0.1642, 0.166, 0.0143], ["N", 0.3376, 0.5061, 0.0131], ["N", 0.4947, 0.839, 0.0139], ["N", 0.4981, 0.3365, 0.0126], ["N", 0.6634, 0.6748, 0.0112], ["N", 0.8343, 0.0022, 0.014], ["N", 0.6697, 0.1644, 0.0176], ["N", 0.8187, 0.4893, 0.0097], ["N", 0.9926, 0.8307, 0.0133], ["N", 0.0058, 0.3363, 0.0143], ["Ga", 0.1678, 0.6683, 0.0562], ["Ga", 0.3319, 0.998, 0.0568], ["Ga", 0.1647, 0.166, 0.0563], ["Ga", 0.3347, 0.5009, 0.055], ["Ga", 0.5, 0.8344, 0.0558], ["Ga", 0.5011, 0.3358, 0.0557], ["Ga", 0.6657, 0.6683, 0.0543], ["Ga", 0.8333, 0.999, 0.0558], ["Ga", 0.667, 0.1666, 0.0578], ["Ga", 0.8292, 0.4986, 0.0552], ["Ga", 0.9992, 0.8335, 0.055], ["Ga", 0.0015, 0.3328, 0.0567], ["N", 0.0, 0.5, 0.0699], ["N", 0.1667, 0.8333, 0.0699], ["N", 0.0, 0.0, 0.0699], ["N", 0.1667, 0.3333, 0.0699], ["N", 0.3333, 0.6667, 0.0699], ["N", 0.3333, 0.1667, 0.0699], ["N", 0.5, 0.5, 0.0699], ["N", 0.6667, 0.8333, 0.0699], ["N", 0.5, 0.0, 0.0699], ["N", 0.6667, 0.3333, 0.0699], ["N", 0.8333, 0.6667, 0.0699], ["N", 0.8333, 0.1667, 0.0699], ["Ga", 0.0, 0.5, 0.1121], ["Ga", 0.1667, 0.8333, 0.1121], ["Ga", 0.0, 0.0, 0.1121], ["Ga", 0.1667, 0.3333, 0.1121], ["Ga", 0.3333, 0.6667, 0.1121], ["Ga", 0.3333, 0.1667, 0.1121], ["Ga", 0.5, 0.5, 0.1121], ["Ga", 0.6667, 0.8333, 0.1121], ["Ga", 0.5, 0.0, 0.1121], ["Ga", 0.6667, 0.3333, 0.1121], ["Ga", 0.8333, 0.6667, 0.1121], ["Ga", 0.8333, 0.1667, 0.1121], ["N", 0.1667, 0.6667, 0.126], ["N", 0.3333, 1.0, 0.126], ["N", 0.1667, 0.1667, 0.126], ["N", 0.3333, 0.5, 0.126], ["N", 0.5, 0.8333, 0.126], ["N", 0.5, 0.3333, 0.126], ["N", 0.6667, 0.6667, 0.126], ["N", 0.8333, 1.0, 0.126], ["N", 0.6667, 0.1667, 0.126], ["N", 0.8333, 0.5, 0.126], ["N", 0.0, 0.8333, 0.126], ["N", 1.0, 0.3333, 0.126], ["Ga", 0.1667, 0.6667, 0.1682], ["Ga", 0.3333, 1.0, 0.1682], ["Ga", 0.1667, 0.1667, 0.1682], ["Ga", 0.3333, 0.5, 0.1682], ["Ga", 0.5, 0.8333, 0.1682], ["Ga", 0.5, 0.3333, 0.1682], ["Ga", 0.6667, 0.6667, 0.1682], ["Ga", 0.8333, 1.0, 0.1682], ["Ga", 0.6667, 0.1667, 0.1682], ["Ga", 0.8333, 0.5, 0.1682], ["Ga", 0.0, 0.8333, 0.1682], ["Ga", 1.0, 0.3333, 0.1682], ["N", 0.0, 0.5, 0.182], ["N", 0.1667, 0.8333, 0.182], ["N", 0.0, 0.0, 0.182], ["N", 0.1667, 0.3333, 0.182], ["N", 0.3333, 0.6667, 0.182], ["N", 0.3333, 0.1667, 0.182], ["N", 0.5, 0.5, 0.182], ["N", 0.6667, 0.8333, 0.182], ["N", 0.5, 0.0, 0.182], ["N", 0.6667, 0.3333, 0.182], ["N", 0.8333, 0.6667, 0.182], ["N", 0.8333, 0.1667, 0.182], ["Ga", 0.0, 0.5, 0.2243], ["Ga", 0.1667, 0.8333, 0.2243], ["Ga", 0.0, 0.0, 0.2243], ["Ga", 0.1667, 0.3333, 0.2243], ["Ga", 0.3333, 0.6667, 0.2243], ["Ga", 0.3333, 0.1667, 0.2243], ["Ga", 0.5, 0.5, 0.2243], ["Ga", 0.6667, 0.8333, 0.2243], ["Ga", 0.5, 0.0, 0.2243], ["Ga", 0.6667, 0.3333, 0.2243], ["Ga", 0.8333, 0.6667, 0.2243], ["Ga", 0.8333, 0.1667, 0.2243], ["N", 0.1667, 0.6667, 0.2381], ["N", 0.3333, 1.0, 0.2381], ["N", 0.1667, 0.1667, 0.2381], ["N", 0.3333, 0.5, 0.2381], ["N", 0.5, 0.8333, 0.2381], ["N", 0.5, 0.3333, 0.2381], ["N", 0.6667, 0.6667, 0.2381], ["N", 0.8333, 1.0, 0.2381], ["N", 0.6667, 0.1667, 0.2381], ["N", 0.8333, 0.5, 0.2381], ["N", 0.0, 0.8333, 0.2381], ["N", 1.0, 0.3333, 0.2381], ["H", 0.3333, 1.0, 0.2601], ["H", 0.1667, 0.1667, 0.2601], ["H", 0.3333, 0.5, 0.2601], ["H", 0.5, 0.8333, 0.2601], ["H", 0.6667, 0.6667, 0.2601], ["H", 0.6667, 0.1667, 0.2601], ["H", 0.8333, 0.5, 0.2601], ["H", 0.0, 0.8333, 0.2601], ["H", 1.0, 0.3333, 0.2601], ["O", 0.3314, 0.7092, 0.6438], ["N", 0.6585, 0.8257, 0.6528], ["Zr", 0.9079, 0.6355, 0.7857], ["Lu", 0.9935, 0.2419, 0.7169], ["O", 0.4788, 0.2634, 0.7482], ["Lu", 0.2657, 0.2203, 0.7547], ["N", 0.9437, 0.883, 0.8912], ["N", 0.1528, 0.8289, 0.9576], ["Lu", 0.0801, 0.2731, 0.8538], ["O", 0.8713, 0.3184, 0.7417], ["O", 0.0194, 0.423, 0.9258], ["N", 0.6975, 0.2955, 0.8558], ["Lu", 0.9963, 0.205, 0.936], ["O", 0.8303, 0.1915, 0.9642], ["Lu", 0.5941, 0.3828, 0.6624], ["O", 0.8022, 0.2175, 0.7965], ["Lu", 0.7206, 0.5094, 0.8477], ["O", 0.3602, 0.0842, 0.8612], ["Lu", 0.3348, 0.013, 0.9395], ["O", 0.4897, 0.5078, 0.6464], ["Lu", 0.7425, 0.1925, 0.6678], ["O", 0.1795, 0.3814, 0.7458], ["N", 0.5663, 0.4559, 0.8868], ["O", 0.7922, 0.0737, 0.7005], ["O", 0.7059, 0.5256, 0.8019], ["N", 0.5178, 0.5178, 0.9535], ["O", 0.3707, 0.2833, 0.798], ["Lu", 0.4277, 0.8502, 0.7975], ["N", 0.1977, 0.3288, 0.9593], ["O", 0.8316, 0.6745, 0.9569], ["N", 0.806, 0.1291, 0.9045], ["N", 0.4391, 0.4835, 0.7053], ["Zr", 0.4666, 0.1159, 0.7174], ["O", 0.7665, 0.6138, 0.6422], ["Zr", 0.6857, 0.1304, 0.8331], ["Lu", 0.5884, 0.4772, 0.7362], ["Lu", 0.1703, 0.0759, 0.8843], ["O", 0.5491, 0.0154, 0.6473], ["O", 0.1357, 0.2399, 0.8983], ["O", 0.9251, 0.8697, 0.7028], ["Lu", 0.2934, 0.3591, 0.6701], ["O", 0.6334, 0.8965, 0.9594], ["Zr", 0.3729, 0.905, 0.869], ["N", 0.3567, 0.9346, 0.693], ["O", 0.0301, 0.4334, 0.8569], ["O", 0.5791, 0.0658, 0.7442], ["Lu", 0.973, 0.0482, 0.8034], ["Lu", 0.4816, 0.5865, 0.8728], ["O", 0.3446, 0.1897, 0.918], ["Lu", 0.7731, 0.9453, 0.8793], ["Zr", 0.8495, 0.4581, 0.7127], ["Zr", 0.1393, 0.6117, 0.8316], ["O", 0.6221, 0.7638, 0.9018], ["N", 0.8614, 0.8099, 0.7822], ["Lu", 0.8679, 0.3581, 0.892], ["Lu", 0.6946, 0.508, 0.9263], ["O", 0.0458, 0.7563, 0.7524], ["N", 0.9957, 0.0111, 0.9569], ["Lu", 0.2985, 0.079, 0.8159], ["Zr", 0.9241, 0.7207, 0.6705], ["O", 0.5614, 0.7827, 0.7102], ["Lu", 0.6669, 0.2537, 0.7703], ["Zr", 0.2101, 0.7874, 0.7233], ["O", 0.626, 0.66, 0.8373], ["Zr", 0.5116, 0.6952, 0.9386], ["Zr", 0.6653, 0.0957, 0.9371], ["Lu", 0.0049, 0.362, 0.7788], ["N", 0.3598, 0.2112, 0.6537], ["O", 0.2768, 0.6588, 0.7001], ["O", 0.1121, 0.1787, 0.6896], ["Zr", 0.3256, 0.3701, 0.9275], ["N", 0.7308, 0.5729, 0.6963], ["O", 0.1199, 0.0771, 0.8399], ["O", 0.4941, 0.5589, 0.7687], ["N", 0.5468, 0.9296, 0.8506], ["Zr", 0.0135, 0.7514, 0.8766], ["O", 0.4754, 0.999, 0.9098], ["Lu", 0.5267, 0.2414, 0.8878], ["O", 0.1428, 0.0413, 0.7814], ["O", 0.9467, 0.3716, 0.6867], ["Zr", 0.6584, 0.7012, 0.7955], ["O", 0.7219, 0.332, 0.6397], ["O", 0.8746, 0.1501, 0.6422], ["O", 0.3265, 0.7644, 0.7551], ["O", 0.8619, 0.085, 0.8414], ["O", 0.1698, 0.411, 0.6441], ["O", 0.6867, 0.3058, 0.9218], ["O", 0.3402, 0.6919, 0.9601], ["O", 0.3219, 0.6292, 0.815], ["Zr", 0.4628, 0.8401, 0.6728], ["O", 0.2617, 0.8461, 0.8272], ["Lu", 0.6959, 0.9593, 0.7399], ["Lu", 0.1238, 0.5615, 0.6664], ["N", 0.0261, 0.6511, 0.6976], ["O", 0.1938, 0.7047, 0.8781], ["O", 0.18, 0.9024, 0.9034], ["O", 0.309, 0.4114, 0.8501], ["N", 0.0322, 0.5517, 0.7951], ["Lu", 0.1926, 0.615, 0.9236], ["Lu", 0.8752, 0.9905, 0.6679], ["Lu", 0.1938, 0.0377, 0.678], ["O", 0.6185, 0.8575, 0.7829], ["O", 0.7817, 0.4869, 0.7529], ["O", 0.9339, 0.0691, 0.7517], ["N", 0.6429, 0.2841, 0.6991], ["N", 0.1158, 0.2901, 0.8057], ["N", 0.3498, 0.5615, 0.9111], ["Lu", 0.3645, 0.5958, 0.7344], ["O", 0.0402, 0.6549, 0.6363], ["N", 0.5239, 0.1343, 0.9684], ["Zr", 0.9918, 0.8513, 0.9378], ["O", 0.9483, 0.6699, 0.8368], ["Zr", 0.0128, 0.9175, 0.7442], ["Zr", 0.3189, 0.4288, 0.808], ["Zr", 0.6042, 0.6489, 0.6796], ["N", 0.2235, 0.0306, 0.7268], ["N", 0.0187, 0.9259, 0.6471], ["O", 0.5156, 0.0907, 0.8034], ["O", 0.8744, 0.575, 0.8952]]}, "definitions": "The barrier for holes is the channel's valence edge less the insulator's, and that for electrons is the insulator's conduction edge less the channel's. By our own rule, the glass's valence edge passes over one filled level for every 20 anions, which in oxides usually puts it 0.2 to 0.7 eV under the highest, and with nitrogen can put it further. Its conduction edge passes over up to as many empty levels that are spread over fewer than ten atoms.", "run_times": ["r²SCAN and HSE06 on the channel's crystal (4 atoms): 11 s on 16 vCPUs (Intel Xeon).", "melt, quench and vibrations of the glass with PET-MAD, 6 runs (99 atoms): 1,496 to 2,060 s each on 4 vCPUs (AMD EPYC).", "r²SCAN relaxation of the glass in the DFT code, 6 runs (99 atoms): 400 to 1,873 s each on 16 vCPUs (Intel Xeon).", "levels of the glass in the DFT code, once with HSE06 and twice with dielectric-dependent PBE0, 6 runs (99 atoms): 741 to 2,128 s each on 16 vCPUs (Intel Xeon).", "melt and quench of the insulator on the channel with PET-MAD, 10 runs (287 atoms): 1,077 to 1,983 s each on 16 vCPUs (AMD EPYC).", "r²SCAN relaxation of the stack in the DFT code, 10 runs (377 atoms): 534 to 1,652 s each on 16 vCPUs (Intel Xeon)."]}